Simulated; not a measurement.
{"formula": "Ni2Si", "space_group": "P-62m", "property": "surface energy and work function", "of": {"face": "(1 1 -2 0)", "terminations": ["Ni, with 2 Ni at 0.62 Å beneath it as cut", "2 Ni, with 3 Si at 0.91 Å beneath it as cut"]}, "method": {"name": "r²SCAN on a slab", "program": "dft", "known_error": "In our r²SCAN tests, work functions were 0.2 eV too low on average and up to 0.7 (37 faces of 16 crystals), and five elements' mean surface energies within 21% of measurement; compounds' are untested."}, "notes": ["The slab has no spin, so any moment that Ni would take up at the face is left out.", "The surface stress is rough: in our test on one face of a metal, it went from 0.8 to 1.9 N/m with the mesh and the thickness.", "The cut breaks 32.9 Ni–Ni (2.55 to 2.57 Å) and 29.6 Ni–Si (2.28 to 2.43 Å) bonds per nm², for the two new faces together.", "The slab's two sides differ, so its energy and stress are their means, and any pair of numbers is in the order of the terminations.", "The slab is bare and stoichiometric. A learned potential (PET-OMat) chose its cut and starting positions, from which r²SCAN relaxed it, with its middle held. A reconstruction may have been missed, and no other thickness was tried."], "values": {"mean_surface_energy_J_per_m2": 2.39, "work_function_eV": [4.8, 4.78], "mean_tensile_surface_stress_averaged_over_directions_N_per_m": 3.2, "outer_atoms_move_out_from_slab_middle_A": [{"Ni": -0.09}, {"Ni": -0.09}]}, "measured": ["Measured on Ni2Si (Pnma): work function 4.94 eV.", "Measured on Ni2Si (Pnma): work function 4.9 eV.", "Measured on Ni2Si (Pnma): work function 4.79 eV (polycrystal)."], "structure": {"cell": {"a": 6.357, "c": 2.757}, "sites": [["Ni", "3f", 0.3764, 0, 0], ["Ni", "3g", 0.714, 0, 0.5], ["Si", "1a", 0, 0, 0], ["Si", "2d", "1/3", "2/3", 0.5]], "relaxed_in": "r²SCAN", "starting_structure": "a calculated one from the Open Quantum Materials Database", "slab": {"atoms": 36, "thickness_A": 12.7, "surface_cell": {"a": 2.76, "b": 11.01, "gamma": 90.0}}}, "ground_state": {"method": "r²SCAN", "program": "dft", "energy_above_hull_meV_per_atom": 0, "magnetic_order": "none"}, "notes_on_the_results": {"notes": ["Another cut of this face gives 2.5 J/m², as the mean of its two sides."]}, "run_times": {"this_property": ["The learned potential PET-OMat, first guess at the structure, which DFT may not use (9 atoms): 9 s on 4 vCPUs (AMD EPYC).", "The learned potential PET-OMat, screening and relaxations of candidate slabs, 3 runs (at most 112 atoms): from 56 s (1 face) to 2.3 min (9 faces) on 16 vCPUs, summing to 4.3 min.", "r²SCAN relaxation in a fixed cell, 4 runs (cell with vacuum): from 42 s (27 atoms, 84 k-points, 4 steps) to 60 s (36 atoms, 56 k-points, 4 steps) on 16 vCPUs (AMD EPYC), summing to 3.4 min.", "r²SCAN single point, 4 runs (cell with vacuum): from 47 s (36 atoms, 100 k-points) to 58 s (45 atoms, 64 k-points) on 16 vCPUs (AMD EPYC), summing to 3.5 min.", "r²SCAN single point, 3 runs (9 atoms): from 89 s (2,100 k-points) to 93 s (2,160 k-points) on 4 vCPUs (AMD EPYC), summing to 4.6 min.", "Together these used 3.3 vCPU-hours.", "These runs were for 4 cuts of its faces together."]}}